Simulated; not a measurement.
{"formula": "MgH2", "space_group": "P4_2/mnm", "property": "the band gap in the modified Becke–Johnson potential, a semilocal stand-in for a hybrid", "method": {"name": "the mBJ potential, starting from the crystal as relaxed in r²SCAN", "program": "VASP 6.6.1", "run_in": "mBJ", "in_general": "Tran and Blaha's potential (2009) is made for gaps. It is self-consistent on the ground state's structure and magnetic order, without spin–orbit coupling. In our tests against measured gaps, it erred by 0.2 eV without bias for 29 common s–p semiconductors, where r²SCAN was 0.55 too low. mBJ averaged 0.7 too low for wide-gap insulators, 0.4 for empty d shells and 1.3 for copper(I). Open d shells can be far off. VASP gives the potential and its levels, and our own scripts find the band edges.", "caveats": ["The authors of mBJ fitted its two parameters to the measured band gaps of 23 solids, and this crystal may have been among them."]}, "values": {"band_gap_in_mBJ_in_eV": 5.85, "excess_of_the_least_direct_gap_over_the_band_gap_in_mBJ_in_eV": 0.7}, "structure": {"cell": {"a": 4.484, "c": 2.997}, "sites": [["Mg", "2a", 0, 0, 0], ["H", "4f", 0.3047, 0.3047, 0]], "relaxed_in": "r²SCAN", "starting_structure": "a measured one from the Crystallography Open Database"}, "notes_on_the_results": {"notes": ["Band gap in mBJ, by VASP, on the structure that r²SCAN gave: 5.85 eV, indirect, from a point near k = (0.14, 0.14, 0) to a point near k = (0.39, 0.39, 0.5). The least direct gap is 6.55 eV, at a point near k = (0.36, 0.36, 0.5). Here k is in the reciprocal axes of the conventional cell.", "The potential's strength c, which follows from the cell's mean of |∇ρ|/ρ, is 1.26. Becke and Johnson's own potential has c = 1.", "Band gap in r²SCAN itself, by our DFT code in the ground state: 4.38 eV, indirect, from a point near k = (0.14, 0.14, 0.04) to a point near k = (0.4, 0.4, 0.5)."]}, "run_times": {"this_calculation": ["VASP, mBJ ground state and band-edge search (6 atoms, 144 k-points): 44 s on 16 vCPUs (AMD EPYC)."]}}